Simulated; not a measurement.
{"formula": "Zn3BeSe4", "space_group": "P-43m", "property": "point defect", "of": {"defect": "Ni on Zn's site"}, "method": {"name": "HSE06 supercell at one k-point, with the atoms held where r²SCAN left them after a search in PBEsol, and corrected for its size", "program": "VASP 6.6.1, with our DFT code for the band gap and the permittivities, and pydefect 0.10.1 for the correction", "known_error": "Twelve levels of V to Ni in five semiconductors, none an oxide or halide, lay 0.2 eV too near the valence band on average and up to 0.75."}, "notes": ["VASP then ran HSE06 on five of the defect's structures and on the perfect cell, with the atoms held. Those are the states that were stable in r²SCAN or might become so, with any other spin that lay lowest in PBEsol but that neither of the two could hold, and the hybrid hasn't tested any other charge. The valence-band top is the perfect cell's highest level, moved by r²SCAN's step from its k-point to the true top, and the gap of 3.0 eV is HSE06's by our DFT code.", "Where Ni has a partly filled d or f shell, its levels are less sure, since its structures and spins come from semilocal functionals, and a hybrid too can misplace such a shell.", "An electron that might trap itself beside it wasn't sought. Only the nearest neighbours are listed, so longer bonds may be left out.", "The remaining notes are on the crystal's structure and ground state.", "The gap in r²SCAN is typically 20 to 30% too narrow, by our tests."], "caution": "Some of these results are doubtful; see the notes after them.", "values": {"host_band_gap_eV": 2.99, "stable_charges": [0, -1], "transition_levels": [{"charges": "0/-1", "above_valence_band_eV": 1.85, "below_conduction_band_eV": 1.13}]}, "structure": {"cell": {"a": 5.54}, "sites": [["Zn", "3c", 0, 0.5, 0.5], ["Be", "1a", 0, 0, 0], ["Se", "4e", 0.2367, 0.2367, 0.2367]], "relaxed_in": "r²SCAN", "starting_structure": "a calculated one, made by putting other elements into a structure from the Materials Project or the Crystallography Open Database and relaxing it with the learned potential PET-OMat"}, "ground_state": {"method": "r²SCAN", "program": "our DFT code", "energy_above_hull_meV_per_atom": 17, "magnetic_order": "none"}, "notes_on_the_results": {"notes": ["Charges from +4 to −2 were calculated, in a supercell of 48 atoms whose images lie 9.6 Å apart. There, at one mean-value k-point, away from Γ, VASP relaxed 31 defect structures with PBEsol, and then, with r²SCAN, the best at each charge that the defect held. A relaxation stops, often at its first step in the second functional, once it is predicted to gain under 4 meV more in the first or 8 meV in the second, and that gain is counted. One that runs out of steps may have up to 50 meV left. The size correction (after Kumagai and Oba) uses a static permittivity of 9.0.", "As the Fermi level rises through the gap, the defect's charge goes from 0 to −1. (0/−1) lies 1.85 eV above the valence-band top and 1.13 eV below the conduction-band bottom. No positive state was found to be stable in the gap (though the crossing (+1/0) lies only 0.33 eV inside the valence band).", "Counting from the valence-band top, the study from r²SCAN's energies, in the same gap, has (+1/0) at 0.15 eV; (0/−1) at 1.88 eV.", "At a charge of 0, with two unpaired electrons and 87% of the atoms' spin on one Ni, it has 4 Se at 2.39 to 2.44 Å, where Zn had 4 Se at 2.44 Å. At a charge of −1, with one unpaired electron and 96% of the atoms' spin on one Ni, it has 4 Se at 2.40 Å, where Zn had 4 Se at 2.44 Å.", "In HSE06 some of the charge is in a band at a charge of +4, so that state is left out.", "HSE06 often makes so wide a gap too narrow, by a few tenths of an eV or, in the widest, by over 2 eV, so levels may lie further from one edge or both than is given, and one just inside the true gap may be missed."]}, "run_times": {"this_property": ["Our DFT code, r²SCAN single point (8 atoms, 54 k-points): 6 s on 4 vCPUs (AMD EPYC).", "Our DFT code, HSE06 single point (8 atoms, 54 k-points): 13 s on 16 vCPUs (AMD EPYC).", "Our DFT code, r²SCAN single point with band energies (8 atoms, 108 k-points, bands at 4 k-points): 8 s on 4 vCPUs (AMD EPYC).", "Our DFT code, r²SCAN DFPT Γ-point phonons, permittivity and Born charges with their ground state (8 atoms, 5×5×5 k-mesh, further k-points of its own for the field's response): 22 s on 16 vCPUs (AMD EPYC).", "pydefect, finite-size charge corrections, 39 runs: 2 to 4 s each on 4 vCPUs (AMD EPYC), summing to 2.0 min.", "Its runs, timed or not, include those on the perfect crystal, and the semilocal search for the defect's structures."]}}